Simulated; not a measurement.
{"formula": "KNaTe", "space_group": "Pnma", "property": "Seebeck coefficient against doping and temperature", "of": {"carriers": "electrons"}, "method": {"name": "Boltzmann equation at a constant relaxation time, on r²SCAN's bands with spin–orbit coupling and without rVV10", "program": "The DFT code and BoltzTraP2 26.3.1", "known_error": "In our only tests with gaps over 1 eV in r²SCAN, on three oxides and TiCoSb, whose gaps reach 2.2 eV, it fell short of all 14 measured coefficients, typically by a third. Our checks add no k-points between the lines that a note describes, so a value can occasionally be off by several times what they show, above all where many bands cross near an edge, as in a supercell."}, "notes": ["Each mass is that of one parabolic band with as many electrons and the same conductivity or Seebeck coefficient.", "The values without an axis are for grains of all orientations side by side.", "While one sign of carrier conducts, the coefficient depends on how the relaxation time changes with energy, and not on its length. The second set of values has scattering in proportion to the density of states, which in doped crystals missed measurements by more, nearly always falling short, and sometimes had the wrong sign.", "The highest power factor is sought among the dopings of 10¹⁷ to 10²¹ per cm³ that give the coefficient the carriers' own sign, and leave the Fermi level within 0.5 eV of the gap.", "Doping only moves the Fermi level in the static crystal's bands, which is crude at 10²¹ per cm³. Phonon drag and polarons are left out, and whether the crystal can be so doped or so heated isn't calculated.", "The remaining notes are on the crystal's structure and ground state.", "The gap in r²SCAN+rVV10 is typically 20 to 30% too narrow, by our tests.", "With spin–orbit coupling a gap in r²SCAN+rVV10 is usually too narrow, so it needn't be nearer the real one than the gap without."], "structure": {"cell": {"a": 8.497, "b": 5.112, "c": 9.17}, "sites": [["K", "4c", 0.0104, 0.25, 0.1895], ["Na", "4c", 0.1479, 0.25, 0.5753], ["Te", "4c", 0.2773, 0.25, 0.8959]], "relaxed_in": "r²SCAN+rVV10", "starting_structure": "a measured one from the Crystallography Open Database"}, "values": {"net_doping_per_cm3": [1e+18, 1e+19, 1e+20, 1e+21], "seebeck_coefficient_microvolt_per_K": {"300 K": [-311, -134, -36, null], "600 K": [-402, -212, -70, null], "900 K": [-456, -263, -102, null]}, "seebeck_coefficient_with_scattering_by_density_of_states_microvolt_per_K": {"300 K": [-265, null, -16, null], "600 K": [-350, -164, -35, null], "900 K": [-401, -209, -55, null]}, "seebeck_coefficient_by_axis_microvolt_per_K": {"a": {"300 K": [-311, -134, -36, null], "600 K": [-401, -211, -70, null], "900 K": [-456, -262, -101, null]}, "b": {"300 K": [-311, -134, -35, null], "600 K": [-401, -211, -70, null], "900 K": [-456, -262, -101, null]}, "c": {"300 K": [null, -134, -36, null], "600 K": [-402, -212, -71, null], "900 K": [-457, -264, -103, null]}}, "conductivity_over_relaxation_time_1e18_per_ohm_m_s": {"300 K": [0.11, 1.1, 9.3, null], "600 K": [0.11, 1.1, 9.1, null], "900 K": [0.1, 1.0, 8.8, null]}, "conductivity_over_relaxation_time_by_axis_1e18_per_ohm_m_s": {"a": {"300 K": [0.11, 1.1, 9.2, null], "600 K": [0.11, 1.0, 9.0, null], "900 K": [0.1, 0.99, 8.7, null]}, "b": {"300 K": [0.11, 1.1, 8.8, null], "600 K": [0.1, 1.0, 8.7, null], "900 K": [0.097, 0.95, 8.4, null]}, "c": {"300 K": [null, 1.2, 9.9, null], "600 K": [0.11, 1.1, 9.7, null], "900 K": [0.11, 1.1, 9.4, null]}}, "fermi_level_above_the_conduction_band_bottom_eV": {"300 K": [-0.03, 0.06, 0.29, null], "600 K": [-0.11, 0.03, 0.28, null], "900 K": [-0.22, -0.03, 0.27, null]}, "conductivity_mass_in_electron_masses": {"300 K": [0.25, 0.26, 0.3, null], "600 K": [0.26, 0.27, 0.31, null], "900 K": [0.28, 0.28, 0.32, null]}, "seebeck_mass_in_electron_masses": {"300 K": [0.24, 0.24, 0.26, null], "600 K": [0.24, 0.25, 0.26, null], "900 K": [0.25, 0.25, 0.26, null]}, "highest_power_factor_over_relaxation_time_1e10_W_per_m_K2_s": {"300 K": 2.0, "600 K": 5.4, "900 K": 9.6}, "doping_at_that_power_factor_per_cm3": {"300 K": 1e+19, "600 K": 3e+19, "900 K": 5e+19}, "seebeck_coefficient_at_that_power_factor_microvolt_per_K": {"300 K": -132, "600 K": -138, "900 K": -140}, "gap_of_these_bands_eV": 2.52}, "ground_state": {"method": "r²SCAN+rVV10", "program": "dft", "energy_above_hull_meV_per_atom": 0, "magnetic_order": "none"}, "notes_on_the_results": {"notes": ["The bands have a gap of 2.52 eV, against a gap of 2.72 eV without spin–orbit coupling.", "Within 0.3 eV of their bottom, the conduction bands have minima at Γ (one valley).", "The sums count the calculated bands' states within 1.2 eV of the band edges, with BoltzTraP2's limit on the Fermi function's argument (fd._FD_XMAX) set to 60. For the second set, our script finds the mean squared velocity at each energy in bins of 0.005 meV, on up to eight randomly shifted k-meshes.", "BoltzTraP2 interpolated the bands from 232 k-points that symmetry leaves distinct, and misses further points near the edges by about 2 meV. The crystal's lattice planes lie up to 9.2 Å apart, so each k-point near a band edge was put on a line of 12 across the zone, at right angles to those planes. As a check, the sums were repeated with lines of half as many, and with a Fourier series that is smoother from one line to the next, each time with other random shifts. That changes the given tables of Seebeck coefficients and conductivities by 5% or less, with a coefficient's size taken as at least 86 μV/K and at most 500. Any that it changes by over 5%, or doesn't give, is null, as is an axis's coefficient wherever its conductivity is. So is any mass or power factor that rests on one, or itself changes by over 10%, or whose best doping isn't settled.", "A Seebeck coefficient is also null where the Fermi level would lie over 0.5 eV beyond the gap, which wasn't calculated.", "The remaining notes are on the crystal's structure and ground state.", "An estimate puts this formula's other structure higher. It rests on a stored DFT result in the DFT code's r²SCAN, shifted by a fit to the scale of the DFT code's r²SCAN+rVV10. Only the shift depends on a structure that a learned potential relaxed."]}, "run_times": {"this_property": ["r²SCAN single point, 2 runs (12 atoms): 5 s (24 k-points) and 12 s (90 k-points) on 4 vCPUs.", "r²SCAN single point with band energies (12 atoms, 24 k-points, bands at 54 k-points): 8 s on 16 vCPUs (AMD EPYC).", "r²SCAN single point with band energies (12 atoms, 24 k-points, bands at 4 k-points): 8 s on 4 vCPUs (Intel Xeon 6975P-C).", "r²SCAN+SOC single point with band energies, 3 runs (12 atoms, 24 k-points): from 17 s (bands at 24 k-points) to 21 s (bands at 41 k-points) on 16 vCPUs (AMD EPYC), summing to 55 s.", "r²SCAN+SOC single point with band energies (12 atoms, 24 k-points, bands at 164 k-points): 50 s on 16 vCPUs (Intel Xeon).", "BoltzTraP2, band interpolation and Boltzmann transport, 3 runs (12 atoms, 12 bands): from 10 s (168 irreducible k-points) to 12 s (232 irreducible k-points) on 4 vCPUs (AMD EPYC), summing to 33 s.", "BoltzTraP2, band interpolation and search for valleys (12 atoms, 12 bands, 74 irreducible k-points): 2 s on 4 vCPUs (AMD EPYC).", "Together these used 34 vCPU-minutes."]}}